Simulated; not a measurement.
{"formula": "Ga2ZrI6", "space_group": "R-3", "property": "band gap", "method": {"name": "HSE06, without phonons or spin–orbit coupling, but for the values that name the coupling", "program": "dft", "known_error": "In our tests on 31 oxides and halides of Zn, Cd, Ga, In, Ge, Sn or Sb, HSE06's gap was nearly always narrower than the measured one, by 0.55 eV on average."}, "notes": ["The change that spin–orbit coupling makes to the gap is from HSE06 made self-consistent with it.", "Coordinates of k are in the reciprocal axes of the conventional cell."], "values": {"band_gap_eV": 1.67, "gap_type": "indirect, but nearly direct", "valence_top_at": "Γ", "conduction_bottom_at": "zone-boundary point k = (0, 0.5, 1)", "least_direct_gap_eV": 1.7, "least_direct_gap_at": "Γ", "band_gap_with_spin_orbit_eV": 1.64, "least_direct_gap_with_spin_orbit_eV": 1.67}, "structure": {"cell": {"a": 7.708, "c": 19.737}, "sites": [["Ga", "6c", 0, 0, 0.3272], ["Zr", "3a", 0, 0, 0], ["I", "18f", -0.0179, 0.2943, 0.9157]], "relaxed_in": "r²SCAN+rVV10", "starting_structure": "a calculated one, made by putting other elements into a structure from the Materials Project or the Crystallography Open Database and relaxing it with the learned potential PET-OMat"}, "ground_state": {"method": "r²SCAN+rVV10", "program": "dft", "energy_above_hull_meV_per_atom": 12, "band_gap_eV": 1.25, "band_gap_with_spin_orbit_eV": 1.23, "magnetic_order": "none"}, "run_times": {"this_property": ["HSE06 single point with band energies (9 atoms, 4×4×4 k-mesh, bands at 3 k-points): 41 s on 16 vCPUs (Intel Xeon).", "HSE06 single point (9 atoms, 16 k-points): 6 s on 16 vCPUs (AMD EPYC).", "HSE06+SOC single point (9 atoms, 16 k-points): 49 s on 16 vCPUs (AMD EPYC).", "Together these used 26 vCPU-minutes."]}}